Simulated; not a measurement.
{"formula": "La3SnGe", "space_group": "Fmmm", "property": "Bader charges", "method": {"name": "r²SCAN, with Bader's analysis of the density", "program": "our DFT code", "known_error": "In our tests on over 100 crystals, our DFT code's and VASP's mean charges of an element differed by 0.01 e in the median, and by about 0.3 e at most, in perchlorates, where our DFT code's match a calculation with all the electrons."}, "notes": ["Sites are numbered by element in the order of the structure's list, and are given only where an element's atoms differ by 0.05 e or more.", "A Bader charge is not an oxidation state: in a salt it's usually smaller, and in an alloy it also counts how the atoms share the space.", "Our own script averages the atoms' charges, and gives any maximum of the density on a bond between two like atoms of a non-metal or metalloid to those atoms.", "Electrons between the atoms, as in an electride, count as an atom's unless the density has a maximum there.", "The values leave out spin–orbit coupling."], "caution": "The crystal's structure or ground state is in some doubt; see the notes after the results.", "structure": {"cell": {"a": 7.55, "b": 9.754, "c": 16.432}, "sites": [["La", "8i", 0, 0, 0.1944], ["La", "16m", 0, 0.1935, 0.398], ["Sn", "8g", 0.1947, 0, 0], ["Ge", "8f", 0.25, 0.25, 0.25]], "relaxed_in": "r²SCAN", "starting_structure": "a calculated one from the Alexandria database"}, "values": {"mean_charges_e": {"La": 1.1, "Sn": -1.55, "Ge": -1.76}, "charges_of_unlike_sites_e": {"La1": 1.2, "La2": 1.06}, "mean_basin_volumes_Å3": {"La": 26.6, "Sn": 39.2, "Ge": 32.3}}, "ground_state": {"method": "r²SCAN", "program": "our DFT code", "energy_above_hull_meV_per_atom": 105, "magnetic_order": "antiferromagnetic"}, "notes_on_the_results": {"notes": ["The remaining notes are on the crystal's structure and ground state.", "Only some starts reach its moments, and DFT often gives such a metal moments that the real one lacks, so this one's may not be real."]}, "run_times": {"this_property": ["Our DFT code, r²SCAN single point with Bader charges (10 atoms, 297 k-points, spin-polarised): 42 s on 16 vCPUs (AMD EPYC)."]}}